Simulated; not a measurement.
{"formula": "Ca4LaO(BO3)3", "space_group": "Cm", "property": "the elastic constants, and the bulk, shear and Young's moduli", "method": {"name": "small strains, starting from the crystal as relaxed in BEEF-vdW", "program": "VASP 6.6.1", "run_in": "BEEF-vdW", "as_run": ["VASP strained the relaxed crystal, in BEEF-vdW."], "in_general": "The cell is strained slightly along each independent direction, its atoms are relaxed, and the elastic constants are read from the stresses, in the ground state's own method and magnetic order. The moduli are Hill's means for a dense polycrystal at 0 K. They say how a perfect crystal gives at first, and nothing of when it yields or breaks. Our DFT code, VASP or ABINIT gives the forces and stresses, and our own scripts fit the constants to them. Outside our DFT code they also relax the atoms, and they correct VASP's stress for its cutoff."}, "notes": ["VASP strained the relaxed crystal, in BEEF-vdW."], "values": {"bulk_modulus_in_GPa": 89, "shear_modulus_in_GPa": 38, "Young's_modulus_in_GPa": 100}, "structure": {"cell": {"a": 8.231, "b": 16.29, "c": 3.665, "beta": 101.38}, "sites": [["Ca", "4b", 0, 0.1144, 0], ["Ca", "4b", 0.1274, 0.3192, 0.3375], ["La", "2a", 0.3537, 0, 0.667], ["B", "2a", 0.7399, 0, 0.3766], ["B", "4b", 0.3109, 0.1963, 0.7554], ["O", "2a", 0.1753, 0, 0.0832], ["O", "2a", 0.5674, 0, 0.2814], ["O", "4b", 0.1584, 0.1696, 0.5586], ["O", "4b", 0.3207, 0.2711, 0.9377], ["O", "4b", 0.3241, 0.4259, 0.4236], ["O", "4b", 0.4524, 0.1486, 0.764]], "relaxed_in": "BEEF-vdW", "starting_structure": "a measured one from the Crystallography Open Database"}, "notes_on_the_results": {"notes": ["Elastic constants in GPa (atoms relaxed under strains of about 1%, x along a and y in the plane of a and b): C₁₁ = 144, C₁₂ = 55.8, C₁₃ = 69.8, C₂₂ = 147, C₂₃ = 56.3, C₃₃ = 143, C₄₄ = 31.5, C₅₅ = 37.9, C₆₆ = 39.7, C₁₅ = 2.0, C₂₅ = 2.8, C₃₅ = 5.3, C₄₆ = 6.2.", "A polycrystal, by Hill's mean: bulk modulus 88.5 GPa, shear modulus 38.1 GPa, Young's modulus 99.9 GPa, Poisson's ratio 0.31."]}, "run_times": {"this_calculation": ["The learned potential PET-OMat, finite-difference Hessian to precondition DFT's relaxation, 9 runs (18 atoms): 13 to 17 s each on 4 vCPUs, summing to 2.3 min.", "VASP, BEEF-vdW relaxation in a fixed cell for the elastic constants, 9 runs (18 atoms, 81 k-points): from 2.6 min (2 steps) to 9.7 min (6 steps) on 32 vCPUs, summing to 47 min.", "Together these used 25 vCPU-hours."]}}